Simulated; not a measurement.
{"formula": "SrCaPd5Ge2", "space_group": "P4/mmm", "property": "orbital make-up of the electronic states", "method": {"name": "r²SCAN, with Löwdin's projections of the states", "program": "our DFT code", "known_error": "In our tests on 61 crystals, our DFT code and VASP agreed within 0.05 eV on a centre and 1 point on a share nine times in ten, but another choice of orbitals often changes a share by 10 to 60% of itself, and typically moves a centre by 0.1 eV, or by 0.3 for an early metal's d and 0.7 for a metal's p."}, "notes": ["Our DFT code projects the states on free atoms' orbitals, made orthogonal by Löwdin's method, and our own script averages over energy, so counts and shares are approximate.", "A shell's centre is the mean energy of the middle 80% of its filled states, over all its element's atoms, and its marks are the means around their 10% and 90% points. Its count includes its share of the bonds, so a formally empty shell has one too.", "Energies are from the Fermi level, and states are counted down to −12 eV, or −17 for Ge 4s and Ge 4p. A shell may have gaps between its marks, so its centre is a mean and needn't be a level. Weight in a distant band can pull a mark far out, and the centre too.", "Densities of states are of both spins, and are converged to about 5%, except beside narrow peaks and in dips. Those at the Fermi level are averaged over about 0.1 eV, so beside a steep edge they take in its tail.", "The rest of the states lies in shells that aren't named, such as most elements' outer s, or in no orbital, as between the atoms. Most metals' empty p shells aren't projected on, so their neighbours' counts and shares take in part of that weight.", "The empty d shells of Sr and Ca are projected on for the shares, and not for the counts.", "The d shells of Sr and Ca are wide enough to take in part of the neighbours' states, so their weight at the Fermi level can be too high."], "structure": {"cell": {"a": 4.309, "c": 9.089}, "sites": [["Sr", "1a", 0, 0, 0], ["Ca", "1b", 0, 0, 0.5], ["Pd", "1c", 0.5, 0.5, 0], ["Pd", "4i", 0, 0.5, 0.2341], ["Ge", "2h", 0.5, 0.5, 0.3603]], "relaxed_in": "r²SCAN", "starting_structure": "a calculated one from the Alexandria database"}, "values": {"filled_shells": {"Pd 4d": {"electrons_per_atom": 9.5, "centre_eV": -3.0, "lower_mark_eV": -4.5, "upper_mark_eV": -1.7}, "Ge 4s": {"electrons_per_atom": 1.4, "centre_eV": -9.29, "lower_mark_eV": -10.8, "upper_mark_eV": -3.7}, "Ge 4p": {"electrons_per_atom": 3.1, "centre_eV": -3.49, "lower_mark_eV": -6.0, "upper_mark_eV": -0.6}}, "states_at_the_fermi_level_per_eV_per_atom": 0.45, "mean_states_per_eV_per_atom_in_ranges_from_the_fermi_level": {"−1.5 to 0 eV": 0.41, "−0.3 to 0 eV": 0.41, "0 to 0.3 eV": 0.45, "0 to 1.5 eV": 0.32}, "shares_at_the_fermi_level_percent": {"Pd 4d": 30, "Ge 4p": 29, "Ca 3d": 10, "Sr 4d": 7, "Ge 4s": 3, "the rest": 22}, "states_at_the_fermi_level_per_eV_per_atom_of_its_element": {"Sr 4d": 0.3, "Ca 3d": 0.39, "Pd 4d": 0.24, "Ge 4s": 0.052, "Ge 4p": 0.58}}, "ground_state": {"method": "r²SCAN", "program": "our DFT code", "energy_above_hull_meV_per_atom": 90, "magnetic_order": "none"}, "notes_on_the_results": {"notes": ["Within 1.5 eV of the Fermi level the density of states, per eV and atom and averaged over about 0.1 eV, is highest (1.02) at the lower end of that range. Within 1.5 eV of the Fermi level it is lowest (0.21) at +1.25 eV."]}, "run_times": {"this_property": ["Our DFT code, r²SCAN single point with density of states, 2 runs (9 atoms, 256 k-points, 1,800-point k-mesh for the density of states): 18 s each on 16 vCPUs (AMD EPYC).", "Of these, the runs added for the analysis of the shells (methods run: r²SCAN) used 4.8 vCPU-minutes.", "Of these, the runs added for the analysis of the Fermi level (methods run: r²SCAN) used 4.8 vCPU-minutes.", "A calculation may also rest on runs that weren't added for it."]}}